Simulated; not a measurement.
{"formula": "SrGeO3", "space_group": "P2_1/c", "property": "band gap under pressure", "method": {"name": "r²SCAN, from cells of slightly less and more volume with the shape and atoms relaxed, at 0 K", "program": "dft", "known_error": "In our tests of r²SCAN on nine mostly stiff crystals without moments, the gap's dE/d ln V was on average 1.0 eV from the measured one and its dE/dP 7 meV per GPa, though a soft crystal's error per GPa can be many times that."}, "notes": ["The remaining notes are on the crystal's structure and ground state.", "The gap in r²SCAN is typically 20 to 30% too narrow, by our tests."], "caution": "The crystal's structure or ground state is in some doubt; see the notes after the results.", "values": {"gap_slope_with_pressure_meV_per_GPa": 55.3, "gap_slope_with_log_volume_eV": -3.37, "least_direct_gap_slope_with_log_volume_eV": -3.37, "hydrostatic_bulk_modulus_GPa": 60.9}, "measured": ["Measured on SrGeO3 (Pm-3m): bulk modulus 194 GPa (powder X-ray diffraction in a diamond anvil cell).", "Measured on SrGeO3 (Pm-3m): bulk modulus 203 GPa (powder, synchrotron X-ray diffraction at 22-55 GPa)."], "structure": {"cell": {"a": 5.76, "b": 7.139, "c": 8.51, "beta": 122.1}, "sites": [["Sr", "4e", 0.1203, 0.0724, 0.3681], ["Ge", "4e", 0.3776, 0.581, 0.5852], ["O", "4e", 0.1057, 0.7317, 0.4599], ["O", "4e", 0.3066, 0.1094, 0.917], ["O", "4e", 0.4721, 0.5191, 0.805]], "relaxed_in": "r²SCAN", "starting_structure": "a calculated one from the Open Quantum Materials Database"}, "ground_state": {"method": "r²SCAN", "program": "dft", "energy_above_hull_meV_per_atom": 91, "band_gap_eV": 4.09, "magnetic_order": "none"}, "notes_on_the_results": {"notes": ["With 2% less and more volume (steps of 0.02 in ln V), and the shape and atoms relaxed, the pressure changes by +1.29 and −1.15 GPa, which is a bulk modulus of 60.9 GPa. Each 1% of volume changes a by 0.64%, b by 0.32% and c by 0.09%, and the angles too.", "The r²SCAN gap changes by +70 meV when squeezed and by −65 meV when stretched, so dE/d ln V is −3.37 eV and dE/dP is 55.3 meV per GPa.", "The gap stays direct, so the least direct gap has nearly the same slope.", "The remaining notes are on the crystal's structure and ground state.", "The crystal lies 91 meV per atom above another structure of this formula, a measured one (COD 1530475) in space group P-1."]}, "run_times": {"this_property": ["r²SCAN relaxation in a fixed cell, 7 runs (20 atoms, 126 k-points): from 18 s (4 steps) to 33 s (5 steps) on 16 vCPUs (Intel Xeon), summing to 2.9 min.", "r²SCAN single point with band energies, 3 runs (20 atoms, 36 k-points, bands at 49 k-points): 7 to 12 s each on 16 vCPUs (Intel Xeon), summing to 30 s.", "Together these used 54 vCPU-minutes."]}}